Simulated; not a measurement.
{"formula": "Na2AgCeCl8", "space_group": "P-1", "property": "refractive index and optical absorption", "method": {"name": "r²SCAN+rVV10 by independent particles, moved to HSE06's gap, without excitons, local fields, phonons or spin–orbit coupling", "program": "dft", "known_error": "We have no test on magnets, and in our tests on 54 other crystals with direct gaps over 1.2 eV, it missed the refractive index measured below the gap by 3% on average."}, "notes": ["The onsets share the error of HSE06's gap. We have no test on such magnets, and in our tests on 44 magnetic insulators of 3d metals HSE06 missed the measured gap by 0.7 eV on average.", "The remaining notes are on the crystal's structure and ground state.", "Without a U, the gap in r²SCAN+rVV10 of a compound with moments on an open d shell can be several times too narrow.", "r²SCAN+rVV10 can choose the wrong magnetic order, or give one to a crystal that really has none."], "caution": "Some of these results are doubtful; see the notes after them.", "values": {"refractive_index_at_long_wavelengths": 1.99, "electronic_permittivity": 3.96, "refractive_index_at_589_nm": 1.96, "refractive_index_at_589_nm_by_polarisation": {"at 32° from c": 1.66, "at 28° from b": 2.06, "at 36° from a": 2.15}, "birefringence_at_long_wavelengths": 0.351, "birefringence_at_589_nm": 0.491, "abbe_number": null, "onset_of_direct_absorption_at_1_per_μm_eV": 1.64, "onset_above_band_gap_eV": 0.03, "onset_of_direct_absorption_at_10_per_μm_eV": 1.65, "direct_absorption_at_589_nm_per_μm": 4.6, "efficiency_of_an_ideal_solar_cell_0.5_μm_thick_by_direct_absorption_percent": 24.2}, "structure": {"cell": {"a": 6.163, "b": 6.36, "c": 8.075, "alpha": 86.91, "beta": 86.43, "gamma": 85.83}, "sites": [["Na", "2i", 0.4889, 0.4851, 0.7643], ["Ag", "1a", 0, 0, 0], ["Ce", "1b", 0, 0, 0.5], ["Cl", "2i", 0.2195, 0.1407, 0.7481], ["Cl", "2i", 0.2592, 0.1609, 0.2697], ["Cl", "2i", 0.2355, 0.6792, 0.0058], ["Cl", "2i", 0.2507, 0.6521, 0.5046]], "relaxed_in": "r²SCAN+rVV10", "starting_structure": "a calculated one from the Alexandria database"}, "ground_state": {"method": "r²SCAN+rVV10", "program": "dft", "energy_above_hull_meV_per_atom": 42, "magnetic_order": "antiferromagnetic"}, "notes_on_the_results": {"notes": ["Every transition is moved up by 0.99 eV, which makes the least direct gap 1.64 eV, as in HSE06. The band gap in HSE06 is 1.60 eV, and without phonons nothing is absorbed between the two.", "The transition across r²SCAN+rVV10's least direct gap is weak: its Kane energy 2|p|²/m is 0.06 eV, as a mean over polarisations. No transition at that point up to 3.0 eV higher has a mean Kane energy of 1 eV. But absorption is strong just above that gap, so the transition across the least direct gap doesn't describe the edge.", "Some polarisation reaches 1 per μm at 1.64 eV, and at 2.02 eV all of them do, a spread of 0.38 eV. The first polarisation lies at 46° from b and the last at 9° from a, 56° apart. In between, the strongest absorption falls back to 0.04 per μm, at 1.82 eV.", "Up to 9 eV, the mean ε₂, smoothed by 0.1 eV, has peaks of 0.98 at 2.0 eV, 2.7 at 3.3 eV, 2.1 at 4.2 eV and 2.2 at 7.4 eV.", "Light of 589 nm lies above the direct gap, so the index there is the real part of a complex one, which we haven't tested and which can change fast with the wavelength. The mean index rises by 0.0303 from 656 to 486 nm, for an Abbe number of 31.6, which doesn't count, since the crystal absorbs at or near those wavelengths.", "Sunlight (AM1.5G) offers 25.3 mA/cm² above the band gap of 1.60 eV, of which a film 500 nm thick on a mirror, with no reflection at its front, absorbs 20.3. With only the radiative loss of a perfect absorber with that gap, a film's efficiency would be 24.2%. That is as uncertain as the absorption near the edge.", "The shift exceeds the gap that it corrects, so the strength of the absorption near the edge is uncertain. Where that absorption is strong, the index is uncertain too, even at long wavelengths. In a magnet one shift for all transitions is crude, and those within an ion's own shell, which colour many such crystals, are missing. r²SCAN+rVV10 misplaces the f levels of Ce, so the transitions from or to them are unreliable."]}, "run_times": {"this_property": ["HSE06 single point with band energies (24 atoms, 12 k-points, bands at 6 k-points, spin-polarised): 11 min on 32 vCPUs (Intel Xeon).", "r²SCAN+rVV10 single point with independent-particle optics, 2 runs (24 atoms, 72 k-points, spin-polarised): 1.7 min (1 k-point for the optics, 61 empty bands) and 55 min (137 empty bands, k·p interpolation between the k-points) on 16 vCPUs (Intel Xeon).", "Together these used 21 vCPU-hours."]}}